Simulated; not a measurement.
{"formula": "SrMg3TiN4", "space_group": "I4_1/a", "property": "doping limits", "method": {"name": "r²SCAN supercells of the charged native defects, at one k-point, corrected for their size, and set against HSE06's band edges", "program": "VASP 6.6.1, with our DFT code for the band edges and the permittivity, and pydefect 0.10.1 for the correction", "known_error": "Where two crystals' limits differed by 0.75 eV or more, the one with the lower value had reached the higher measured carrier density in 26 of 26 p-type pairs, mostly against three oxides, and 36 of 47 n-type ones, and in wide gaps the limits can be too hopeful by 0.7 eV or more."}, "notes": ["A limit is the Fermi level at which the first of these native defects costs nothing, and says nothing of whether a dopant dissolves or is shallow.", "Aligned by the mean electrostatic potential, HSE06's valence-band top lies 0.51 eV below r²SCAN's, and its conduction-band bottom 0.03 eV above r²SCAN's, whose gap is 3.06 eV with the supercell's settings. HSE06 can make a gap this wide too narrow, and both limits too hopeful. In our tests the limits were up to 0.7 eV too hopeful in main-group oxides and nitrides, and the gaps fell shortest in salts, while those of titanates and a tantalate were about right. The chemical potentials are bounded by the crystal's competing phases, calculated in our DFT code with r²SCAN at 0 K, and by N₂ at 1000 K and 1 bar, with free energies from CODATA and the NIST-JANAF tables. Any lower form of its own formula is ignored.", "The remaining notes are on the crystal's structure and ground state.", "The gap in r²SCAN is typically 20 to 30% too narrow, by our tests."], "values": {"host_band_gap_eV": 3.59, "p_type_limit_above_valence_band_eV": 1.04, "n_type_limit_below_conduction_band_eV": 0.42, "growth_for_these_limits": "the best for each doping"}, "structure": {"origin_choice": 2, "cell": {"a": 11.845, "c": 13.731}, "sites": [["Sr", "16f", 0.2446, 0.0042, 0.3155], ["Mg", "16f", 0.0158, 0.4021, 0.8177], ["Mg", "16f", 0.023, 0.4083, 0.5596], ["Mg", "16f", 0.0237, 0.4078, 0.0626], ["Ti", "16f", 0.0273, 0.4205, 0.31], ["N", "16f", 0.0631, 0.0862, 0.4276], ["N", "16f", 0.0657, 0.0787, 0.1943], ["N", "16f", 0.0758, 0.0759, 0.6864], ["N", "16f", 0.0848, 0.0837, 0.9422]], "relaxed_in": "r²SCAN", "starting_structure": "a guess, made by putting other elements into another crystal's structure, and relaxing or resizing it with learned potentials"}, "ground_state": {"method": "r²SCAN", "program": "our DFT code", "energy_above_hull_meV_per_atom": 0, "magnetic_order": "none"}, "notes_on_the_results": {"notes": ["The limits are from vacancies of Sr, Mg, Ti and N; interstitial Sr, Mg, Ti and N; the antisites N on Sr, N on Mg, N on Ti, Sr on N, Mg on N, Ti on N, Ti on Sr, Ti on Mg, Sr on Ti and Mg on Ti. Of the sites of N, only three were calculated. Net charges are in brackets, with any spin. With its electrons paired, each is taken at its usual charges, or, if it has none, at growing charges of both signs, up to one that is too great for it, and beyond 4 only as far as its ions' full charges lead. Unpaired electrons are tried where one of those states has a level for them. A listed state needn't be the defect's stable one anywhere in the gap, and at a high charge may include carriers that the host traps beside it. The supercell has 72 atoms, and its images lie 10.8 Å apart. There, at one mean-value k-point, away from Γ, VASP relaxed 243 defect structures with PBEsol, and then, with r²SCAN, each defect's best at each charge that it held. A relaxation stops, often at its first step in the second functional, once it is predicted to gain under 4 meV more in the first or 8 meV in the second, and that gain is counted. One that runs out of steps may have up to 50 meV left. The size correction (after Kumagai and Oba) uses a static permittivity of 15 to 22 by axis.", "p-type limit: 1.04 eV, counted from the valence-band top into the gap. With the Fermi level there, Ti on Mg (2+) costs nothing. This is in the growth that favours p-type doping most, with chemical potentials, counted from the elements at 0 K, of −0.60 eV for Sr, −0.85 eV for Mg, −4.12 eV for Ti and −1.03 eV for N, in equilibrium with N₂ gas at 1000 K and 1 bar, solid Mg₃N₂ from the Materials Project and solid SrMg₂N₂ from the Materials Project.", "In that growth, with the Fermi level at the valence-band top, the formation energies, in the order in which the donors would pin it, are −2.07 eV for Ti on Mg (2+), −1.61 eV for the N vacancy (3+), −0.96 eV for the N vacancy (2+, spin 1/2), −0.35 eV for interstitial Mg (2+), −0.65 eV for Mg on N (5+), −0.10 eV for Sr on N (5+), 0.15 eV for Mg on N (4+, spin 1/2), 0.24 eV for Mg on N (3+), 0.32 eV for Sr on N (4+, spin 1/2), 0.64 eV for Ti on N (5+), 0.59 eV for interstitial Ti (4+), 1.15 eV for Ti on N (6+, spin 1/2), 1.64 eV for Ti on N (7+), 0.28 eV for the N vacancy (+), 1.89 eV for Ti on N (4+, spin 1/2), 1.52 eV for interstitial N (3+), 1.79 eV for interstitial Ti (3+, spin 1/2), 1.99 eV for Sr on N (3+), 1.60 eV for interstitial Sr (2+), 0.81 eV for Ti on Mg (+, spin 1/2), 1.65 eV for interstitial N (2+, spin 1/2), 2.61 eV for N on Mg (3+), 2.53 eV for Ti on Sr (2+), 3.85 eV for Ti on N (3+, spin 1), 2.60 eV for Mg on N (2+, spin 1/2), 1.96 eV for interstitial N (+, spin 1), 4.04 eV for N on Mg (2+, spin 1/2), 4.26 eV for Sr on N (2+, spin 1/2), 4.92 eV for N on Ti (2+, spin 1/2), 6.40 eV for Ti on N (2+, spin 1/2), 3.80 eV for Ti on Sr (+, spin 1/2), 5.23 eV for Mg on N (+), 5.30 eV for N on Mg (+), 5.42 eV for N on Ti (+), 6.48 eV for N on Sr (+), 7.11 eV for Sr on N (+) and 8.77 eV for Ti on N (+, spin 1). Where a defect costs more at a greater charge, by these energies it never takes that charge with the Fermi level in the gap. For a lower form of Ti on N (5+) and a lower form of Ti on N (7+) there is only a rough estimate from PBEsol, by which each would pin the Fermi level later. Ti on Mg (2+) has 4 N at 1.94 to 1.97 Å, where Mg had 4 N at 2.06 to 2.21 Å.", "n-type limit: 0.42 eV, counted from the conduction-band bottom into the gap. With the Fermi level there, Mg on Ti (2−) costs nothing. This is in the growth that favours n-type doping most, with chemical potentials, counted from the elements at 0 K, of −0.17 eV for Sr, −0.08 eV for Mg, −1.56 eV for Ti and −2.35 eV for N, in equilibrium with solid SrTiN₂ from the Materials Project, solid SrMg₂ from the Materials Project and solid MgTi₅N₆ from Alexandria. The limit depends on how stable solid MgTi₅N₆ really is, for which only a predicted structure was used.", "In that growth, with the Fermi level at the conduction-band bottom, the formation energies, in the order in which the acceptors would pin it, are −0.85 eV for Mg on Ti (2−), 0.05 eV for the Sr vacancy (2−), 0.53 eV for the Mg vacancy (2−), 1.00 eV for interstitial N (3−), 1.10 eV for the N vacancy (3−), 2.12 eV for N on Sr (5−), 2.36 eV for the Ti vacancy (4−), 3.12 eV for N on Mg (5−), 1.37 eV for Sr on Ti (2−), 2.98 eV for N on Sr (4−, spin 1/2), 3.41 eV for N on Mg (4−, spin 1/2), 0.88 eV for the N vacancy (−), 2.97 eV for N on Sr (3−), 2.03 eV for interstitial N (2−, spin 1/2), 5.72 eV for N on Ti (5−), 3.67 eV for the Ti vacancy (3−, spin 1/2), 3.97 eV for N on Mg (3−), 6.09 eV for N on Ti (4−, spin 1/2), 1.65 eV for Mg on Ti (−, spin 1/2), 4.19 eV for N on Sr (2−, spin 1/2), 6.52 eV for Mg on N (3−), 6.56 eV for N on Ti (3−, spin 1), 4.44 eV for N on Mg (2−, spin 1/2), 7.97 eV for Ti on N (3−), 2.77 eV for interstitial N (−), 8.39 eV for Sr on N (3−, spin 1), 3.04 eV for the Mg vacancy (−, spin 1/2), 6.30 eV for Mg on N (2−, spin 1/2), 3.34 eV for the Sr vacancy (−, spin 1/2), 3.45 eV for Sr on Ti (−, spin 1/2), 7.60 eV for N on Ti (2−, spin 1/2), 7.60 eV for Ti on N (2−, spin 1/2), 8.38 eV for Sr on N (2−, spin 3/2), 6.07 eV for Mg on N (−, spin 1), 6.18 eV for N on Mg (−), 6.25 eV for N on Sr (−, spin 1), 7.99 eV for Ti on N (−, spin 1), 8.48 eV for Sr on N (−) and 9.10 eV for N on Ti (−). Where a defect costs more at a greater charge, by these energies it never takes that charge with the Fermi level in the gap. Mg on Ti (2−) has 4 N at 2.06 to 2.14 Å, where Ti had 4 N at 1.93 Å.", "N on Sr (3+), N on Sr (2+) and N on Ti (3+) are left out, since each doesn't hold that charge here, and takes electrons from the valence band or from distant atoms. The N vacancy (2−), the N vacancy (4−), N on Ti (7−) and N on Ti (6−) are left out, since each doesn't hold that charge here, and gives electrons to the conduction band or to distant atoms. Whether a defect holds a charge was tested only in PBEsol or r²SCAN, so a state that is left out might be held with the Fermi level between r²SCAN's band edge and HSE06's. A hole or an electron in a wide orbital that is made of a band's own states is taken to move with that band's edge from r²SCAN to HSE06. The formation energies above include that change, which is 0.51 eV for the Sr vacancy (−, spin 1/2)."]}, "run_times": {"this_property": ["Our DFT code, r²SCAN single point (72 atoms, 16 k-points): 14 s on 16 vCPUs (Intel Xeon).", "Our DFT code, HSE06 single point with band energies (72 atoms, 2×2×2 k-mesh, bands at 2 k-points): 4.5 min on 32 vCPUs (Intel Xeon).", "Our DFT code, r²SCAN single point with band energies (72 atoms, 3×3×3 k-mesh, bands at 4 k-points): 13 s on 16 vCPUs (AMD EPYC).", "Our DFT code, r²SCAN DFPT Γ-point phonons, permittivity and Born charges with their ground state (72 atoms, 16 k-points, further k-points of its own for the field's response): 10 min on 16 vCPUs (Intel Xeon).", "pydefect, finite-size charge corrections, 328 runs: 2 to 4 s each on 4 vCPUs, summing to 11 min.", "Its runs, timed or not, include those on the perfect crystal, and any on an element, but not those behind its hull of competing phases."]}}